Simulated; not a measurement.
{"material": "amorphous Si₄₀C₃₅N₂₅ at 2.346 g/cm³", "family": "covalent amorphous films", "design": {"base": "Si", "second": "N", "second_percent": 25, "third": "C", "third_percent": 35, "fourth": null, "fourth_percent": 0, "packing": 82}, "nominal_atomic_percent": {"C": 35.0, "N": 25.0, "Si": 40.0}, "method": "One cell of this glass, which learned potentials quenched from the melt and DFT then relaxed. One cell's values scatter about the glass's. Springs hindered gas molecules from forming while it was hot, and where there is Si they also hinder any O from bonding to C or H. The density is an input. So fast a quench leaves far more dangling bonds than a real film has, and the composition may really crystallise or unmix. VASP then calculated the cells in r²SCAN+rVV10 at one k-point, without spin. A cell counts as relaxed if no force is over 0.15 eV/Å. A learned potential proposes how the ions follow a strain or a field, and directions in which it slides are pinned. That can leave one cell's modulus a fifth too high. The moduli are Voigt's averages, an upper bound. Neighbours are counted within 0.4 Å of the sum of their covalent radii but not across four-membered rings, and their means are over the atoms other than hydrogen. The mean bond length averages each kind of bond's median, and leaves out bonds to hydrogen. The formation energy is from the elements' crystals and molecules, whose runs had their own cutoff and k-meshes, with no correction. The electrons' responses are plain r²SCAN's. The spectrum is of independent electrons on a finer mesh, with the empty bands raised by HSE06's shift. The index is at 633 nm, from ε∞ in a finite field, with that spectrum's dispersion. A defect's absorption can pull a cell's index below √ε∞.", "check_against_measurements": {"summary": "Against measurements on deposited films, at their measured densities, this method's mean error, and its root-mean-square error in a change, were: Young's modulus 15% high and 31% (9 cases, and 4 with no value); index 31% high and 76% (10 cases, and 7 with no value); dielectric constant κ 4% low and 23% (13 cases, and 1 with no value). Over amorphous materials of all sorts, they were 1% high and 2% for 50 bond lengths, and 1% high and 13% for 53 coordination numbers. The index did no better than predicting no change. No formation energy or thermal conductivity was compared.", "properties": {"Young's modulus": {"bar": "missed, with an error in a change of 31%, against a bar of 22% and 143% for predicting no change", "least_change_taken_as_resolved": "37%"}, "dielectric constant κ": {"bar": "missed, with an error in a change of 23%, against a bar of 15% and 40% for predicting no change", "least_change_taken_as_resolved": "27%"}, "mean bond length": {"bar": "missed, with an error in a change of 2.7% among films, against a bar of 2% and 22% for predicting no change", "least_change_taken_as_resolved": "4%"}, "mean coordination number": {"bar": "missed, with an error in a change of 13% (15% among films), against a bar of 10% and 69% for predicting no change", "least_change_taken_as_resolved": "17%"}}, "failed": {"refractive index": "an error in a change of 76%, against a bar of 3.5% and 18% for predicting no change"}}, "atoms_in_the_cell": {"C": 36, "N": 26, "Si": 41}, "density_g_per_cm3": 2.346, "youngs_modulus_gpa": 170.826, "mean_coordination": 3.34, "mean_bond_length_angstrom": 1.802, "formation_energy_ev_per_atom": -0.096, "pressure_gpa": -5.665, "bulk_modulus_gpa": 110.023, "shear_modulus_gpa": 68.813, "hse06_gap_between_levels_at_gamma_ev": 0.773, "failures": ["It gave no response to a field. Its ε∞ was very uneven or far too large, as a level in the gap can make it, and is left out."], "structure_from_the_learned_potential": {"cubic_cell_side_angstrom": 11.13, "positions_angstrom": {"C": [[6.258, 5.381, 9.409], [7.57, 9.436, 8.66], [5.853, 7.413, 7.333], [11.078, 0.329, 10.323], [0.598, 10.96, 2.181], [5.478, 8.191, 6.334], [9.761, 10.754, 10.498], [1.626, 5.652, 6.932], [3.427, 1.437, 4.558], [2.847, 2.368, 10.001], [6.372, 7.82, 1.954], [5.074, 3.256, 3.411], [6.793, 8.673, 2.934], [2.724, 1.068, 9.591], [8.175, 1.023, 5.722], [8.662, 3.297, 7.071], [9.848, 6.964, 3.721], [4.239, 0.67, 1.606], [7.759, 5.199, 1.349], [1.09, 4.364, 6.732], [5.895, 2.937, 9.913], [4.94, 8.948, 5.409], [0.608, 2.042, 7.734], [9.907, 9.848, 0.516], [0.302, 5.793, 1.345], [6.731, 6.56, 10.016], [8.144, 10.438, 8.105], [6.704, 3.965, 9.512], [1.045, 3.359, 7.839], [1.618, 5.845, 1.622], [8.875, 2.042, 6.405], [4.822, 1.302, 0.572], [9.098, 4.588, 1.454], [9.582, 7.985, 2.827], [6.708, 4.833, 2.101], [4.771, 4.567, 6.82]], "N": [[4.032, 4.411, 0.739], [1.278, 10.155, 8.039], [9.872, 1.717, 1.439], [3.772, 7.292, 0.431], [4.06, 6.114, 2.926], [0.188, 8.084, 6.04], [9.47, 5.05, 9.452], [10.478, 10.853, 6.353], [7.927, 2.456, 3.271], [9.045, 2.123, 9.746], [2.237, 9.603, 0.552], [2.225, 5.279, 9.914], [4.059, 9.157, 2.733], [7.389, 4.817, 4.844], [8.668, 8.992, 5.366], [8.695, 10.882, 3.221], [0.61, 1.775, 4.931], [1.892, 10.192, 5.371], [1.727, 11.05, 2.853], [5.997, 0.228, 3.723], [4.245, 3.911, 6.022], [0.173, 3.456, 10.744], [10.563, 3.91, 3.606], [2.677, 7.944, 9.104], [2.259, 4.164, 4.073], [9.196, 6.209, 6.658]], "Si": [[9.909, 0.09, 2.073], [3.116, 10.34, 1.899], [10.333, 4.891, 11.111], [0.656, 10.276, 0.486], [2.939, 5.711, 0.329], [4.36, 2.978, 10.935], [10.381, 1.999, 10.887], [2.849, 9.366, 8.074], [10.267, 5.43, 2.757], [4.488, 7.578, 2.009], [8.465, 9.198, 3.611], [6.04, 1.053, 10.199], [1.088, 0.568, 8.829], [3.101, 8.966, 5.817], [1.639, 7.038, 5.583], [8.381, 4.781, 6.104], [7.605, 0.912, 3.969], [4.898, 4.694, 2.225], [4.71, 1.379, 3.321], [0.617, 9.745, 6.464], [9.37, 3.022, 2.49], [9.479, 8.088, 0.965], [9.345, 6.5, 8.437], [5.452, 9.655, 3.749], [1.543, 3.674, 9.651], [7.448, 6.887, 0.607], [9.723, 7.527, 5.545], [4.1, 10.851, 9.494], [1.907, 0.591, 4.534], [3.625, 3.185, 4.529], [8.322, 0.508, 9.625], [6.86, 3.807, 3.631], [0.751, 3.543, 4.746], [8.556, 3.584, 8.931], [7.135, 7.726, 8.661], [10.729, 1.428, 6.328], [8.81, 10.495, 6.307], [2.358, 5.803, 3.398], [3.267, 8.658, 10.592], [2.622, 6.254, 8.526], [5.025, 5.896, 8.065]]}}, "structure_relaxed_by_dft": {"cubic_cell_side_angstrom": 11.13, "positions_angstrom": {"C": [[6.342, 5.462, 9.356], [7.534, 9.321, 8.504], [5.524, 7.568, 7.44], [11.109, 0.358, 10.348], [0.635, 10.97, 2.182], [5.332, 8.258, 6.345], [9.758, 10.761, 10.525], [1.615, 5.633, 6.936], [3.398, 1.443, 4.539], [2.91, 2.319, 10.041], [6.373, 7.814, 1.903], [5.067, 3.269, 3.428], [6.799, 8.655, 2.903], [2.783, 1.025, 9.606], [8.17, 1.019, 5.711], [8.691, 3.317, 7.069], [9.823, 6.936, 3.727], [4.303, 0.69, 1.569], [7.762, 5.195, 1.322], [1.076, 4.339, 6.736], [5.938, 2.988, 9.846], [4.872, 9.013, 5.372], [0.639, 2.014, 7.755], [9.94, 9.832, 0.513], [0.281, 5.818, 1.333], [6.743, 6.648, 9.966], [8.16, 10.377, 8.1], [6.767, 4.014, 9.465], [1.07, 3.331, 7.854], [1.604, 5.831, 1.646], [8.859, 1.983, 6.488], [4.963, 1.351, 0.576], [9.102, 4.56, 1.444], [9.601, 7.967, 2.83], [6.728, 4.823, 2.105], [4.82, 4.598, 6.762]], "N": [[4.042, 4.416, 0.762], [1.287, 10.135, 8.044], [9.914, 1.709, 1.457], [3.753, 7.28, 0.442], [4.046, 6.126, 2.952], [0.172, 8.072, 6.005], [9.558, 5.029, 9.474], [10.477, 10.824, 6.374], [7.934, 2.445, 3.276], [9.058, 2.11, 9.764], [2.252, 9.59, 0.521], [2.233, 5.252, 9.943], [4.054, 9.152, 2.711], [7.387, 4.847, 4.826], [8.654, 8.983, 5.348], [8.697, 10.868, 3.198], [0.57, 1.765, 4.96], [1.848, 10.195, 5.359], [1.75, 11.064, 2.838], [5.975, 0.227, 3.68], [4.227, 3.918, 6.028], [0.224, 3.428, 10.774], [10.564, 3.897, 3.596], [2.698, 7.894, 9.081], [2.236, 4.15, 4.075], [9.172, 6.226, 6.722]], "Si": [[9.908, 0.077, 2.051], [3.186, 10.339, 1.826], [10.371, 4.864, 0.001], [0.684, 10.272, 0.458], [2.931, 5.697, 0.363], [4.446, 3.009, 10.966], [10.408, 1.997, 10.901], [2.851, 9.338, 8.065], [10.239, 5.416, 2.746], [4.491, 7.568, 2.014], [8.468, 9.176, 3.596], [6.007, 1.038, 10.099], [1.118, 0.545, 8.856], [3.048, 8.977, 5.793], [1.608, 7.03, 5.562], [8.318, 4.805, 6.142], [7.589, 0.903, 3.969], [4.912, 4.718, 2.248], [4.689, 1.406, 3.289], [0.6, 9.725, 6.479], [9.378, 3.01, 2.499], [9.59, 8.016, 0.939], [9.839, 6.44, 8.436], [5.453, 9.656, 3.715], [1.587, 3.628, 9.675], [7.499, 6.884, 0.588], [9.68, 7.511, 5.56], [4.132, 10.76, 9.44], [1.877, 0.6, 4.559], [3.6, 3.186, 4.519], [8.325, 0.491, 9.631], [6.871, 3.803, 3.629], [0.722, 3.532, 4.759], [8.626, 3.585, 8.913], [6.28, 8.235, 9.053], [10.705, 1.397, 6.388], [8.82, 10.469, 6.302], [2.338, 5.801, 3.408], [3.308, 8.63, 10.562], [2.603, 6.207, 8.545], [5.01, 5.898, 8.054]]}}, "run_times": ["melt and quenches on learned NEPs in LAMMPS, and an anneal on PET-MAD-S 1.6, 6 runs (97 to 103 atoms): 5,071 to 5,693 s each on 4 vCPUs (AMD EPYC).", "r²SCAN+rVV10 relaxation in VASP, 6 runs (97 to 103 atoms): 630 to 1,581 s each on 16 vCPUs (AMD EPYC).", "r²SCAN response to a field in VASP, 3 runs (97 to 103 atoms): 2,438 to 4,486 s each on 16 vCPUs (AMD EPYC).", "r²SCAN response to a field in VASP (again, by damped steps, as the Born charges had missed their sum rule), with no result: 7,417 s on 16 vCPUs (Intel Xeon).", "r²SCAN+rVV10 elastic constants in VASP, 6 runs (97 to 103 atoms): 943 to 1,390 s each on 16 vCPUs (AMD EPYC).", "HSE06 levels in VASP, 4 runs (97 to 103 atoms): 93 to 920 s each on 16 vCPUs (AMD EPYC).", "r²SCAN optical spectrum in VASP, 4 runs (97 to 103 atoms): 449 to 536 s each on 16 vCPUs (AMD EPYC, Intel Xeon).", "r²SCAN response to a field in VASP, with no result: 72 s on 16 vCPUs (AMD EPYC).", "r²SCAN response to a field in VASP (again, by damped steps, as the Born charges had missed their sum rule) (97 atoms): 8,707 s on 16 vCPUs (AMD EPYC).", "r²SCAN+rVV10 force constants in VASP, with no result: 387 s on 16 vCPUs (AMD EPYC).", "r²SCAN+rVV10 force constants in VASP (103 atoms): 1,089 s on 16 vCPUs (AMD EPYC)."]}